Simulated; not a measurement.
{"formula": "InAs", "space_group": "F-43m", "property": "Bader charges", "method": {"name": "r²SCAN+rVV10, with Bader's analysis of the density", "program": "our DFT code", "known_error": "In our tests on over 100 crystals, our DFT code's and VASP's mean charges of an element differed by 0.01 e in the median, and by about 0.3 e at most, in perchlorates, where our DFT code's match a calculation with all the electrons."}, "notes": ["A Bader charge is not an oxidation state: in a salt it's usually smaller, and in an alloy it also counts how the atoms share the space.", "Our own script averages the atoms' charges, and gives any maximum of the density on a bond between two like atoms of a non-metal or metalloid to those atoms."], "caution": "The crystal's structure or ground state is in some doubt; see the notes after the results.", "structure": {"cell": {"a": 6.083}, "sites": [["In", "4a", 0, 0, 0], ["As", "4c", 0.25, 0.25, 0.25]], "relaxed_in": "r²SCAN+rVV10", "starting_structure": "a measured one from the Crystallography Open Database"}, "values": {"mean_charges_e": {"In": 0.84, "As": -0.84}, "mean_basin_volumes_Å3": {"In": 23.4, "As": 32.9}}, "ground_state": {"method": "r²SCAN+rVV10", "program": "our DFT code", "energy_above_hull_meV_per_atom": 0, "magnetic_order": "none"}, "notes_on_the_results": {"notes": ["The remaining notes are on the crystal's structure and ground state.", "In r²SCAN+rVV10, a gap as narrow as this crystal's is often half the real one, or less."]}, "run_times": {"this_property": ["Our DFT code, r²SCAN+rVV10 single point with Bader charges (2 atoms, 9×9×9 k-mesh): 2 s on 4 vCPUs (AMD EPYC)."]}}